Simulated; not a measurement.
{"formula": "V2Ru", "space_group": "C2/m", "property": "plasma frequency and Fermi velocity", "method": {"name": "r²SCAN", "program": "The DFT code and BoltzTraP2 26.3.1", "known_error": "In our tests on 28 metals, its plasma frequencies missed the measured ones by 13% in the median and were mostly too high, most of all in the magnets Fe and FeSn, at 1.7 and 2.6 times the measured."}, "notes": ["BoltzTraP2 interpolated the bands from 757 irreducible k-points. The sums over the Fermi surface are at 300 K, without spin–orbit coupling. The plasma frequency is Drude's, unscreened. All electrons are taken to have one mean free path λ, which isn't calculated. Correlations that make electrons heavier are left out."], "caution": "The crystal's structure or ground state is in some doubt; see the notes after the results.", "values": {"plasma_frequency_eV": 5.44, "rms_fermi_velocity_1e5_m_per_s": 4.65, "resistivity_times_mean_free_path_1e-16_ohm_m2": 8.19, "lowest_plasma_frequency_eV": 5.13, "highest_plasma_frequency_eV": 5.68, "resistivity_times_mean_free_path_along_best_axis_1e-16_ohm_m2": 7.65, "resistivity_times_mean_free_path_along_worst_axis_1e-16_ohm_m2": 9.37}, "structure": {"cell": {"a": 8.985, "b": 4.183, "c": 5.121, "beta": 124.49}, "sites": [["V", "4i", 0.002, 0, 0.251], ["V", "4i", 0.3384, 0, 0.252], ["Ru", "4i", 0.3255, 0, 0.7454]], "relaxed_in": "r²SCAN", "starting_structure": "a calculated one from the Alexandria database"}, "ground_state": {"method": "r²SCAN", "program": "dft", "energy_above_hull_meV_per_atom": 47, "magnetic_order": "none"}, "notes_on_the_results": {"notes": ["The plasma frequency is 5.68 eV along b, 5.49 at 10° from the normal to the ab plane and 5.13 at 10° from a, with a root mean square of 5.44. On their own k-mesh, these sums have 0.69 states per eV and atom at the Fermi level.", "The resistivity times λ is 7.65 × 10⁻¹⁶ Ω m² along b, 7.77 at 17° from the normal to the ab plane and 9.37 at 17° from a, with a harmonic mean of 8.19.", "The remaining notes are on the crystal's structure and ground state.", "The crystal lies 47 meV per atom above another structure of this formula, one from OQMD in space group I4/mmm."]}, "run_times": {"this_property": ["r²SCAN single point with band energies (6 atoms, 576 k-points, bands at 262 k-points): 26 s on 4 vCPUs (Intel Xeon).", "r²SCAN single point with band energies, 2 runs (6 atoms, 576 k-points): 10 s (bands at 320 k-points) and 14 s (bands at 757 k-points) on 16 vCPUs (Intel Xeon).", "BoltzTraP2, band interpolation and Boltzmann transport, 2 runs (6 atoms, 6 bands): 6 s (262 irreducible k-points) and 7 s (757 irreducible k-points) on 4 vCPUs (AMD EPYC).", "Together these used 9.0 vCPU-minutes."]}}